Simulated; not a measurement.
{"stack_from_the_bottom_up": "Rh(111) | VSi2(0001)", "subject": "The electrical resistance and the adhesion of a clean, sharp join of two conductors, as at the floor of a via in a chip's wiring.", "series": ["Sharp joins with Rh(111) (what changes is the other conductor, and with it the match of the lattices)", "Sharp joins with VSi2(0001) (what changes is the other conductor, and with it the match of the lattices)"], "method": {"structure": "Plane-wave PAW r²SCAN in our DFT code, at 0 K, with a smooth cutoff centred on 450 eV and no spin–orbit coupling. The slab has 30 atoms and 18 Å², with vacuum beyond it and a dipole correction. Its crystals share one plane lattice, at which each bulk was relaxed along the normal. Each lead's outer planes keep that bulk's spacing, and the upper ones move as one block. The rest was relaxed with 44 k-points in the plane and 0.2 eV of Gaussian smearing, with spin. The candidate forms were ranked without spin, and only the lowest few were tried with it.", "search": "The learned potentials PET-MAD-XS and PET-MAD proposed forms, in 360 relaxations and short anneals. Those varied each crystal's translation and twin, and the number of each lead's atoms at its face (by whole formula units), which come from or go to its bulk. 2 of 2 independent searches ended within 0.01 J/m² of PET-MAD's lowest. r²SCAN relaxed 4 forms, and the lowest that kept both leads' crystals whole is given, whose start PET-MAD had put 0.11 J/m² over its own. The faces, their terminations and orientation, and the repeat were chosen, and not searched. The interfaces were kept sharp, so mixing and reaction weren't tried.", "resistance": "Landauer transmission at zero bias between two semi-infinite perfect crystals, from plane-wave PAW DFT in our DFT code, in r²SCAN, PBEsol and LAK (the meta-GGA of Lebeda, Aschebrock and Kümmel), all on one structure. The junction's potential comes from a slab of 72 atoms, with about 15 Å or more of each crystal, k-points that span 38 Å or more, a Gaussian smearing of 0.1 eV and no search for lower electronic states. Each crystal's potential comes from a bulk run of its own. The plane waves fade out smoothly around 450 eV in r²SCAN, 360 eV in PBEsol and 570 eV in LAK. The conductance per area, G, is averaged over the electrons' energies at 300 K, with the atoms at rest, and is summed over 290 inequivalent k-points in r²SCAN, on a fixed mesh of 24×24. With G₁ and G₂ the perfect crystals' ballistic conductances, the specific resistance is 1/G − (1/G₁ + 1/G₂)/2, a formula that takes the arriving electrons' directions to be randomised. 1 fΩ m² is 10⁻¹⁵ Ω m².", "adhesion": "The work of adhesion parts two materials. A bare lead is left with a perfect, pure face, for which any atoms come from or go to its bulk. Each half keeps the stack's plane lattice, and was shaken and relaxed by r²SCAN, with no search for reconstructions. The energies are single points with 84 k-points and 0.15 eV of smearing, extrapolated to none, each with a search for lower electronic states, which tries other magnetic orders in r²SCAN only. PBEsol and RPBE use r²SCAN's structures, scaled evenly to their own mean volume of the two leads."}, "checks_and_errors": {"resistance": "This method missed its lab check. On sharp joins of 27 pairs of elemental metals, the main method differed from the resistances measured in cold, mostly sputtered multilayers by a factor of 1.8 on average, with 16 too high, and several off by over threefold. A magnet counted by a quarter of the sum of its two spins' resistances. Without the 4 pairs that mix most in those samples the mean factor was 1.6. Where two pairs' measurements differ by over 75%, it ordered them rightly 83% of the time. Through a layer of h-BN it was many orders of magnitude under the one measurement, whose transferred sheet may not have been in clean contact. We found no usable measurement for a conducting liner, a residue or a compound's join. As a second code, SIESTA with TBtrans repeated 88 of our smaller junctions in PBEsol, on the same structures and by the same formula. Of those, 53 had a liner or residue, and 81 were drawn at random. It gave no result on 2 more. It hadn't finished 2 more. Our DFT code's whole resistance differed from SIESTA's by a median 1.9%, and by at most 17%.", "adhesion": "Works of adhesion missed our lab check, on 12 similar pairs, nearly all with Cu. Clean cells at 0 K differed from the measurements, most of which were made hot, by 99% of their size on average (10 too high).", "our_tests_of_these_stacks": "In 12 stacks, longer leads with refined k-points moved the resistance by under 4%, but by 9% through graphene. In eight, denser k-points moved the work by under 1%. Relaxing 4 Å more of each lead moved the work by up to 3%, and the resistance by up to 4% in six joins and by 5, 9 and 21% through three crystalline films. In 12 joins drawn at random, a search of twice the effort from another seed found a form over 0.01 J/m² lower once, by 0.02 J/m². Another orientation can change both values far more. ", "limits": "A real join is often rough, mixed or contaminated. A small repeat has no widely spaced misfit dislocations, and fixes the crystals' orientation and strain."}, "layers_in_r²SCAN": {"lower Rh": {"crystal": "fcc", "surface_cells": 3, "principal_strains_in_the_plane_percent": [-1.3, -1.3], "strain_along_the_normal_percent": 0.8}, "upper VSi2": {"crystal": "C40", "surface_cells": 1, "principal_strains_in_the_plane_percent": [1.4, 1.4], "strain_along_the_normal_percent": -0.4, "least_angle_between_its_closest_rows_and_those_of_the_crystal_below_deg": 0}, "atoms_added_to_the_lower_and_the_upper_lead's_perfect_face": [0, 0]}, "resistance": {"by_method": {"r²SCAN": {"specific_resistance_fOhm_m2": 2.07, "conductance_per_fOhm_m2": 0.2762, "perfect_crystal's_ballistic_conductance_per_fOhm_m2": {"lower Rh": 2.26, "upper VSi2": 0.378}, "percent_of_channels_reflected": {"lower Rh": 87.8, "upper VSi2": 26.8}, "percent_that_must_reflect_for_want_of_a_channel_at_the_same_wavevector_of_this_cell": {"lower Rh": 83.0, "upper VSi2": 0.0}, "change_in_the_resistance_on_every_other_k_point_percent": -2.7}, "PBEsol": {"specific_resistance_fOhm_m2": 1.97, "conductance_per_fOhm_m2": 0.2927, "perfect_crystal's_ballistic_conductance_per_fOhm_m2": {"lower Rh": 2.25, "upper VSi2": 0.407}, "percent_of_channels_reflected": {"lower Rh": 87.0, "upper VSi2": 28.2}, "percent_that_must_reflect_for_want_of_a_channel_at_the_same_wavevector_of_this_cell": {"lower Rh": 82.0, "upper VSi2": 0.0}, "change_in_the_resistance_on_every_other_k_point_percent": -2.1}, "LAK": {"specific_resistance_fOhm_m2": 2.16, "conductance_per_fOhm_m2": 0.2663, "perfect_crystal's_ballistic_conductance_per_fOhm_m2": {"lower Rh": 2.27, "upper VSi2": 0.363}, "percent_of_channels_reflected": {"lower Rh": 88.3, "upper VSi2": 26.7}, "percent_that_must_reflect_for_want_of_a_channel_at_the_same_wavevector_of_this_cell": {"lower Rh": 84.0, "upper VSi2": 0.0}, "change_in_the_resistance_on_every_other_k_point_percent": -3.0}}, "range_across_methods_as_percent_of_their_mean": 9.3, "what_it_adds_to_a_via_of_10_by_10_nm_in_r²SCAN_ohm": 20.7, "specific_resistance_if_the_join_scattered_every_electron_at_random_from_r²SCAN's_leads_fOhm_m2": 1.55}, "adhesion": {"lower Rh | upper VSi2": {"work_of_adhesion_J_m2": {"r²SCAN": 4.88, "PBEsol": 5.3, "RPBE": 4.24}, "work_functions_of_the_parted_faces_in_r²SCAN_eV": {"lower half": 5.18, "upper half": 4.07}}}, "with_copper_for_comparison": {"Cu(111) | Rh(111)": {"specific_resistance_fOhm_m2": {"r²SCAN": 0.422, "PBEsol": 0.427, "LAK": 0.418}, "work_of_adhesion_J_m2": {"r²SCAN": 3.27, "PBEsol": 3.48, "RPBE": 2.46}}, "Cu(111) | VSi2(0001)": {"specific_resistance_fOhm_m2": {"r²SCAN": 3.02, "PBEsol": 3.02, "LAK": 2.98}, "work_of_adhesion_J_m2": {"r²SCAN": 2.7, "PBEsol": 3.13, "RPBE": 2.16}, "notes": ["These resistances are without spin. "]}}, "bonds_and_charges_in_r²SCAN": {"lower Rh | upper VSi2": {"spacing_of_the_two_first_layers_A": 2.05, "their_ranges_of_heights_A": [0.3, 0.04], "pairs_of_the_two_materials": {"Rh-Si": {"shortest_A": 2.31, "within_3.04_A": {"per_nm2": 21.9, "mean_A": 2.39}}, "Rh-V": {"shortest_A": 2.55, "within_3.44_A": {"per_nm2": 21.9, "mean_A": 2.76}}}, "atoms_at_the_interface": {"lower Rh": {"Rh": {"atoms": 3, "mean_bader_charge_e": -0.41, "mean_hirshfeld_moment_muB": -0.01}}, "upper VSi2": {"V": {"atoms": 1, "mean_bader_charge_e": 1.01, "mean_hirshfeld_moment_muB": 0.08}, "Si": {"atoms": 2, "mean_bader_charge_e": 0.14, "mean_hirshfeld_moment_muB": 0.0}}}}, "the leads' deeper relaxed planes": {"lower Rh": {"Rh": {"atoms": 6, "mean_bader_charge_e": -0.01, "mean_hirshfeld_moment_muB": -0.06}}, "upper VSi2": {"V": {"atoms": 2, "mean_bader_charge_e": 0.89, "mean_hirshfeld_moment_muB": 0.1}, "Si": {"atoms": 4, "mean_bader_charge_e": -0.45, "mean_hirshfeld_moment_muB": 0.0}}}, "net_bader_charge_e_per_nm2": {"lower Rh": -7.0, "upper VSi2": 7.0}}, "notes": ["r²SCAN found moments of up to 1.6 μB in the stack, 0.3 μB in the lower half and 1.6 μB in the upper half, counting the slab's far faces.", "PBEsol found moments of up to 1.1 μB in the stack and 1.1 μB in the upper half, counting the slab's far faces.", "RPBE found moments of up to 1.3 μB in the stack and 1.4 μB in the upper half, counting the slab's far faces."], "structure": {"about": "The relaxed slab. Its first 6 atoms and its next 6 are perfect crystal, which the lower and the upper lead continue.", "cell_A": [[4.5923, 0.0, 0.0], [-2.2961, 3.977, 0.0], [0.0, 0.0, 33.0]], "atoms_A": [["Rh", -0.765, 1.326, 8.711], ["Rh", 1.531, 0.0, 8.711], ["Rh", 1.531, 2.651, 8.711], ["Rh", -1.531, 2.651, 6.5], ["Rh", 0.765, 1.326, 6.5], ["Rh", 3.062, 0.0, 6.5], ["V", 2.646, 1.915, 23.77], ["Si", 0.35, 3.206, 23.77], ["Si", 0.35, 0.623, 23.77], ["V", 1.498, 3.903, 25.869], ["Si", -0.768, 2.56, 25.869], ["Si", 1.468, 1.269, 25.869], ["Rh", 3.811, 1.267, 15.312], ["Rh", -0.785, 3.918, 15.608], ["Rh", 1.501, 2.593, 15.313], ["Rh", -1.522, 2.664, 13.12], ["Rh", 0.779, 1.318, 13.094], ["Rh", 3.053, 0.005, 13.105], ["Rh", 0.002, 0.002, 10.9], ["Rh", 0.004, 2.653, 10.908], ["Rh", 2.301, 1.33, 10.888], ["V", 2.645, 1.916, 17.488], ["Si", 0.414, 3.182, 17.446], ["Si", 0.288, 0.65, 17.444], ["V", 1.498, 3.903, 19.563], ["Si", -0.762, 2.569, 19.561], ["Si", 1.463, 1.26, 19.56], ["V", -0.798, 3.904, 21.671], ["Si", 3.82, 1.27, 21.665], ["Si", 1.472, 2.559, 21.665]]}, "run_times": ["r²SCAN relaxation of a bulk crystal, in our DFT code (1 atoms): 4 s on 8 vCPUs (AMD EPYC).", "r²SCAN relaxation of a bulk crystal, in our DFT code (9 atoms): 10 s on 16 vCPUs (AMD EPYC).", "r²SCAN relaxation of the bulk crystals on their common plane lattice, in our DFT code (9 atoms): 16 s on 16 vCPUs (AMD EPYC).", "search for the stack's forms with the learned potentials PET-MAD-XS and PET-MAD, 2 runs (30 atoms): 154 to 157 s each on 16 vCPUs (AMD EPYC).", "r²SCAN relaxation of the stack, in our DFT code, 5 runs (30 atoms): 96 to 344 s each on 16 vCPUs (AMD EPYC, Intel Xeon).", "r²SCAN single point, in our DFT code, 5 runs (15 to 30 atoms): 122 to 1,031 s each on 16 vCPUs (AMD EPYC, Intel Xeon).", "r²SCAN relaxation of one of the parted halves, in our DFT code, 3 runs (15 atoms): 23 to 32 s each on 16 vCPUs (AMD EPYC, Intel Xeon).", "PBEsol relaxation of a bulk crystal, in our DFT code (1 atoms): 9 s on 8 vCPUs (AMD EPYC).", "PBEsol relaxation of a bulk crystal, in our DFT code (9 atoms): 39 s on 16 vCPUs (Intel Xeon).", "PBEsol single point, in our DFT code, 3 runs (15 to 30 atoms): 82 to 108 s each on 16 vCPUs (AMD EPYC, Intel Xeon).", "RPBE relaxation of a bulk crystal, in our DFT code (1 atoms): 6 s on 8 vCPUs (AMD EPYC).", "RPBE relaxation of a bulk crystal, in our DFT code (9 atoms): 12 s on 16 vCPUs (AMD EPYC).", "RPBE single point, in our DFT code, 3 runs (15 to 30 atoms): 101 to 257 s each on 16 vCPUs (Intel Xeon).", "r²SCAN transmission in our DFT code (72 atoms): 1,101 s on 16 vCPUs (Intel Xeon).", "PBEsol transmission in our DFT code (72 atoms): 680 s on 16 vCPUs (Intel Xeon).", "LAK transmission in our DFT code (72 atoms): 488 s on 16 vCPUs (AMD EPYC)."]}